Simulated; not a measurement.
{"fragment": "H", "formula": "H", "covered_by": "I*, 6 in the cell, or 5.8 a nm²", "face": "Ir(111)", "about": "Part of a network of reactions for the thermal atomic layer deposition of Ir on itself. The slab was cut from the crystal at rev-vdW-DF2's lattice (a = 3.859 Å), and is 11.1 Å thick, with its lowest 67% of atoms held. In rev-vdW-DF2's tests of this slab with Cl, CO and an adatom, a finer k-mesh than the energies' moved an energy of adsorption by up to 0.02 eV (1.0%), a wider cell (where the site was the same) by 0.05 eV (2.3%), and more held layers by 0.06 eV (2.9%), where the percentages are of those energies' mean size.", "method": "Plane-wave PAW DFT in our DFT code. rev-vdW-DF2 made the structures and vibrations, from starts that learned potentials proposed, and r²SCAN+rVV10, optB88-vdW and RPBE are single points on those structures. optB88-vdW is close kin to rev-vdW-DF2, so their agreement shows little. RPBE has no dispersion, so it binds large fragments too weakly, to the slab and to each other. A star marks what is adsorbed. Energies are electronic, with no zero-point energy unless they say so. PET-MAD ran with D3 dispersion. The slab is Ir96, with its lowest 64 atoms held, in a cell of 1.03 nm² by 27.5 Å, with a dipole correction. Its k-mesh is 2×2 shifted for structures and 3×3 shifted for energies, which are extrapolated from a Gaussian smearing of 0.2 eV. Each energy had a search for lower electronic states. rev-vdW-DF2's also tested for a magnet, and the other methods have spin only where it found one. In a bond or a structure the slab's atoms are marked (s) and the layer's (l), and z is from the slab's highest atom under the layer alone. Atoms count as bonded within 1.22 times the sum of their covalent radii plus 0.1 Å, and hollows of different stacking aren't told apart. Wavenumbers are with the slab held still, so by the reduced mass the stretch of a bond to one of its atoms is too low, by up to about half where that atom is much the lighter. The layer is held still too, so the stretch of a heavy atom's bond to one of its light atoms can be several times too low. The layer's copies are spectators, and whatever the equation names is added to them. Every structure has that same count, which stay whole on the slab but are arranged anew, and its energy is taken against the layer alone, as its own search arranged it, which needn't be the lowest way. What is added can squeeze the spectators into the rest of a small cell, which can cost more than on a wide face at this coverage. Only a metal atom that is added, bare or in a complex, may bond to spectators, and not if one of its ligands is their like. Any other bond to one counts as another species, and so as another step. Whether such a layer would form, or last at a process's temperature, isn't tested here.", "the_layer_alone_in_rev-vdW-DF2": {"copies_by_their_bonds": {"I to 3 Ir": 4, "I to 2 Ir": 1, "I to 1 Ir": 1}}, "known_errors": ["Against 9 binding energies of H, O and small molecules on Ru, Rh and Ir, derived from measurements, the mean absolute error was 0.33 eV (29% of the mean size) in rev-vdW-DF2, 0.49 (43%) in r²SCAN+rVV10, 0.33 (29%) in optB88-vdW and 0.29 (25%) in RPBE. In rev-vdW-DF2, all of them were too strong. RPBE's error is mostly that of NH₃ and two alkanes, which it binds too weakly or not at all. In rev-vdW-DF2, 7 differences between them of over 0.2 eV (0.61 on average) were 25% off, and 100% had the right sign. So rev-vdW-DF2 missed our pass mark (0.2 eV and 25%, with differences under 50% off and 85% right in sign). Trends between faces are barely tested. No measured case had a halogen, a precursor or a large ligand, or was on Mo or a compound.", "That check is of clean faces. Among spectators only two values were checked, water's binding among O on Ru and CO's barrier to burning among O on Rh (with 0.44 of a layer, against the measured 0.5), and the mean absolute error was 0.18 eV (20% of the mean size) in rev-vdW-DF2, 0.33 (37%) in r²SCAN+rVV10, 0.18 (21%) in optB88-vdW and 0.27 (30%) in RPBE. These are too few for a pass.", "A lower arrangement may exist. A fragment that is no step's reactant has seldom had such a start.", "Of 161 random states and tops on covered faces, a search twice as long from another seed found one lower by over 0.1 eV for 29 (18%), by 1.12 eV at most, and only a higher one for 25. It found one for 1 of the 2 that had none.", "In 14 random cases with no spin in the narrower cells, VASP's r²SCAN+rVV10 gave the saddles' heights over their two ends within 0.008 eV of this program's on average (1.0% of their mean size), and 0.04 eV at worst."], "search": "The learned potential PET-MAD relaxed 56 starts, and then 32 changes to the lowest. Another learned potential relaxed the lowest again. DFT relaxed 5 of the proposed structures.", "reaction": "0.5 H2(g) → H*", "its_energy_eV": {"covered": {"rev-vdW-DF2": -0.48, "r²SCAN+rVV10": -0.6, "optB88-vdW": -0.45, "RPBE": -0.31, "range": "0.29 eV, 63% of their mean size (0.15 eV without RPBE)", "signs": "agree"}, "clean": {"rev-vdW-DF2": -0.5, "r²SCAN+rVV10": -0.62, "optB88-vdW": -0.47, "RPBE": -0.37}}, "rise_from_the_clean_face_eV": {"rev-vdW-DF2": 0.02, "r²SCAN+rVV10": 0.02, "optB88-vdW": 0.02, "RPBE": 0.07, "range": "0.05 eV, of values near zero (0.00 eV without RPBE)", "signs": "too near zero to tell"}, "in_rev-vdW-DF2": {"bonded": "H to 1 Ir", "bonded_on_the_clean_face": "H to 1 Ir", "bonds_to_the_slab_Å": {"H1–Ir(s)": [1.6]}, "bader_charge_e": -0.09, "work_function_eV": {"the_layer_alone": 4.55, "with_it": 4.56}, "wavenumbers_cm-1": "454 469 2095", "to_the_nearest_spectators_Å": ["H1–I(l) 3.33", "H1–I(l) 3.69", "H1–I(l) 4.11"], "structure_Å": "H1 0.00 0.00 1.54; Ir(s) 0.02 -0.04 -0.07; I(l) 2.84 -1.64 2.15; I(l) -0.69 -3.55 2.27; I(l) 1.22 3.88 2.12"}, "run_times": ["a search for a fragment's layers with the learned potential PET-MAD (106 atoms): 1,643 s on 16 vCPUs (AMD EPYC).", "anneals by molecular dynamics, and relaxations with a learned potential, and not DFT (102 atoms): 94 s on one shared H100.", "relaxations with a learned potential, and not DFT, 2 runs (102 to 103 atoms): 1 to 2 s each on one shared H100.", "rev-vdW-DF2 relaxation of a slab in our DFT code, 9 runs (102 to 103 atoms): 112 to 592 s each on 16 vCPUs (AMD EPYC, Intel Xeon).", "rev-vdW-DF2 single point on a slab in our DFT code, with a search for lower electronic states, 3 runs (102 to 103 atoms): 68 to 807 s each on 16 vCPUs (AMD EPYC, Intel Xeon).", "a search for a fragment's poses with the learned potential PET-MAD (97 atoms): 74 s on 16 vCPUs (Intel Xeon).", "a search for a fragment's poses among spectators with the learned potential PET-MAD (103 atoms): 174 s on 16 vCPUs (AMD EPYC).", "r²SCAN+rVV10 single point on a slab in our DFT code, with a search for lower electronic states, 2 runs (102 to 103 atoms): 303 to 312 s each on 16 vCPUs (AMD EPYC).", "optB88-vdW single point on a slab in our DFT code, with a search for lower electronic states, 2 runs (102 to 103 atoms): 76 to 108 s each on 16 vCPUs (AMD EPYC).", "RPBE single point on a slab in our DFT code, with a search for lower electronic states, 2 runs (102 to 103 atoms): 68 to 91 s each on 16 vCPUs (AMD EPYC).", "rev-vdW-DF2 force constants of an adsorbate by finite differences in our DFT code (103 atoms): 226 s on 16 vCPUs (AMD EPYC)."]}